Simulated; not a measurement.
{"formula": "LaCu6Ga6", "space_group": "Immm", "property": "orbital make-up of the electronic states", "method": {"name": "r²SCAN, with Löwdin's projections of the states", "program": "our DFT code", "known_error": "In our tests on 61 crystals, our DFT code and VASP agreed within 0.05 eV on a centre and 1 point on a share nine times in ten, but another choice of orbitals often changes a share by 10 to 60% of itself, and typically moves a centre by 0.1 eV, or by 0.3 for an early metal's d and 0.7 for a metal's p."}, "notes": ["Our DFT code projects the states on free atoms' orbitals, made orthogonal by Löwdin's method, and our own script averages over energy, so counts and shares are approximate.", "A shell's centre is the mean energy of the middle 80% of its filled states, over all its element's atoms, and its marks are the means around their 10% and 90% points. Its count includes its share of the bonds, so a formally empty shell has one too.", "Energies are from the Fermi level, and states are counted down to −12 eV, or −17 for La 5d, Ga 4s and Ga 4p. A shell may have gaps between its marks, so its centre is a mean and needn't be a level. Weight in a distant band can pull a mark far out, and the centre too.", "Densities of states are of both spins, and are converged to about 5%, except beside narrow peaks and in dips. Those at the Fermi level are averaged over about 0.1 eV, so beside a steep edge they take in its tail.", "The rest of the states lies in shells that aren't named, such as most elements' outer s, or in no orbital, as between the atoms. Most metals' empty p shells aren't projected on, so their neighbours' counts and shares take in part of that weight.", "The d shell of La is wide enough to take in part of the neighbours' states, so its weight in the filled states and at the Fermi level can be too high.", "The f shell of La is empty in the free atom, so its count is mixed in from other states, and its weight in the filled states and at the Fermi level depends much on the projection."], "values": {"filled_shells": {"La 5d": {"electrons_per_atom": 2.7, "centre_eV": -2.78, "lower_mark_eV": -7.1, "upper_mark_eV": -0.5}, "La 4f": {"electrons_per_atom": 0.2, "centre_eV": -2.21, "lower_mark_eV": -5.2, "upper_mark_eV": -0.3}, "Cu 3d": {"electrons_per_atom": 9.7, "centre_eV": -3.44, "lower_mark_eV": -4.6, "upper_mark_eV": -2.4}, "Ga 4s": {"electrons_per_atom": 1.2, "centre_eV": -6.54, "lower_mark_eV": -10.2, "upper_mark_eV": -1.9}, "Ga 4p": {"electrons_per_atom": 2.3, "centre_eV": -3.84, "lower_mark_eV": -8.7, "upper_mark_eV": -0.8}}, "states_at_the_fermi_level_per_eV_per_atom": 0.23, "mean_states_per_eV_per_atom_in_ranges_from_the_fermi_level": {"−1.5 to 0 eV": 0.41, "−0.3 to 0 eV": 0.25, "0 to 0.3 eV": 0.23, "0 to 1.5 eV": 0.26}, "shares_at_the_fermi_level_percent": {"Ga 4p": 46, "Cu 3d": 16, "La 5d": 16, "Ga 4s": 9, "La 4f": 3, "the rest": 11}, "states_at_the_fermi_level_per_eV_per_atom_of_its_element": {"La 5d": 0.46, "La 4f": 0.075, "Cu 3d": 0.08, "Ga 4s": 0.043, "Ga 4p": 0.22}}, "structure": {"cell": {"a": 5.105, "b": 8.614, "c": 8.79}, "sites": [["La", "2a", 0, 0, 0], ["Cu", "4h", 0, 0.2628, 0.5], ["Cu", "8k", 0.25, 0.25, 0.25], ["Ga", "4g", 0, 0.3496, 0], ["Ga", "4i", 0, 0, 0.3516], ["Ga", "4j", 0.5, 0, 0.2081]], "relaxed_in": "r²SCAN", "starting_structure": "a calculated one from the Alexandria database"}, "ground_state": {"method": "r²SCAN", "program": "our DFT code", "energy_above_hull_meV_per_atom": 25, "magnetic_order": "none"}, "notes_on_the_results": {"notes": ["Within 1.5 eV of the Fermi level the density of states, per eV and atom and averaged over about 0.1 eV, is highest (0.64) at −1.30 eV. Within 1.5 eV of the Fermi level it is lowest (0.23) at the Fermi level."]}, "run_times": {"this_property": ["Our DFT code, r²SCAN single point with density of states (13 atoms, 8×8×8 k-mesh, 15×15×15 k-mesh for the density of states): 67 s on 16 vCPUs (AMD EPYC)."]}}